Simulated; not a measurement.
{"formula": "Fe2O(PO4)", "space_group": "C2/c", "property": "lattice thermal conductivity", "of": {"temperature_K": 600}, "method": {"name": "the phonons' Boltzmann equation with three-phonon, four-phonon and isotope scattering but none by spins, and wave-like tunnelling between branches, on forces from r²SCAN+U", "program": "The DFT code, phono3py 4.13 and FourPhonon 1.3, with our own scripts for the force constants", "known_error": "In our test of r²SCAN near 300 K on 7 crystals with such strongly damped phonons, it was typically a factor of 1.4 from the measured value, and mostly too low. None of those was a metal or a magnet, or held hydrogen."}, "notes": ["The conductivity is a mean over directions, for the perfect lattice as it is at 0 K, whether or not that survives to this temperature.", "The force constants were fitted to the forces in 86 randomly displaced supercells, with Born charges found by perturbation theory with PBEsol+U, on the crystal as relaxed in that, with a U of 3.5 eV on Fe.", "The forces are those of the antiferromagnetic state that was calculated, at 0 K. Heat that the spins carry is left out, and so is their scattering of phonons. That scattering would lower the lattice's part, above all where the spins are disordered. In our test at 300 K, MnF₂, MnO and MnTe, and NiO and Fe₂O₃ with a U, came out at 0.7 to 1.4 times their measured conductivities, but Cr₂O₃ at 3.4 times.", "The strongest bonds set the cubic forces' share, which says little of a loosely held atom.", "The carriers' medians are weighted by the heat that each mode carries, and that of the free path needn't be the product of the other two. These medians follow whichever modes still carry the heat, so more scattering can raise them.", "Branches are counted from the lowest at each wavevector.", "The phonons' mesh has 350 wavevectors, and a listed mode's share of the heat is that of all its equivalent wavevectors together. The modes nearest Γ also stand for the longer waves that the mesh misses, so their shares, and those of the lowest frequencies, depend on the mesh. The four-phonon rates are sampled at random, so the lifetime and share of a mode that is scattered mostly that way can be far off.", "Tunnelling between branches is in the conductivity, and is left out of the shares of the heat and of the medians.", "The grains' walls are taken to scatter every phonon. The values by axis within one grain have the bulk crystal's tunnelling.", "An element's sites are numbered in the order in which the structure lists them.", "The heat capacity and the diffusivity too are the vibrations' alone.", "Wavevectors q are in the reciprocal axes of the conventional cell.", "The remaining notes are on the crystal's structure and ground state.", "In our tests on oxides, the gap in r²SCAN with a U missed measured ones by 0.5 eV on average, and was about as often too wide as too narrow.", "r²SCAN+U can choose the wrong magnetic order, or give one to a crystal that really has none."], "caution": "Some of these results are doubtful; see the notes after them.", "values": {"conductivity_W_per_m_K": 2.4, "conductivity_by_axis_W_per_m_K": {"a": 2.8, "b": 2.7, "c": 2.2}, "principal_conductivities_W_per_m_K": [1.8, 2.7, 2.8], "isotopically_pure_conductivity_W_per_m_K": 2.4, "conductivity_in_100_nm_grains_W_per_m_K": 2.3, "conductivity_by_axis_within_one_100_nm_grain_W_per_m_K": {"a": 2.6, "b": 2.5, "c": 2.0}, "frequency_below_which_heat_is_carried_in_100_nm_grains_cm-1": {"50%": 98, "90%": 277}, "percent_of_heat_by_the_lowest_three_branches_in_100_nm_grains": 57, "lattice_thermal_diffusivity_mm2_per_s": 0.74, "isochoric_heat_capacity_MJ_per_m3_K": 3.27, "heat_carriers": {"median_free_path_nm": 3.7, "median_speed_km_per_s": 3.2, "median_lifetime_ps": 1.2, "percent_of_heat_capacity_that_carries_half_the_heat": 1.5}, "frequency_below_which_heat_is_carried_cm-1": {"50%": 88, "90%": 264}, "percent_of_heat_by_frequency_cm-1": {"0 to 50": 20, "50 to 100": 36, "100 to 150": 17, "150 to 200": 11, "200 to 250": 6, "250 to 300": 3, "300 to 350": 2, "350 to 400": 1, "over 400": 4}, "percent_of_heat_by_branch": {"1": 22, "2": 24, "3": 15, "4": 3, "5": 3, "6": 3, "7 to 48": 31}, "modes_that_carry_the_most_heat": [{"branch": 3, "at": "q = (0, 0, 1/7)", "equivalent_wavevectors": 2, "frequency_cm-1": 55, "speed_km_per_s": 6.8, "lifetime_ps": 5.6, "percent_of_heat": 3.5}, {"branch": 3, "at": "q = (0, 1/5, 0)", "equivalent_wavevectors": 2, "frequency_cm-1": 72, "speed_km_per_s": 7.8, "lifetime_ps": 2.5, "percent_of_heat": 2.5}, {"branch": 1, "at": "q = (1/5, 0, −1/7)", "equivalent_wavevectors": 2, "frequency_cm-1": 36, "speed_km_per_s": 4.0, "lifetime_ps": 9.1, "percent_of_heat": 2.3}, {"branch": 2, "at": "q = (0, 1/5, 0)", "equivalent_wavevectors": 2, "frequency_cm-1": 37, "speed_km_per_s": 4.1, "lifetime_ps": 8.3, "percent_of_heat": 2.3}, {"branch": 2, "at": "q = (0, 1/5, 1/7)", "equivalent_wavevectors": 4, "frequency_cm-1": 48, "speed_km_per_s": 4.0, "lifetime_ps": 5.2, "percent_of_heat": 2.2}, {"branch": 3, "at": "q = (1/5, 0, −1/7)", "equivalent_wavevectors": 2, "frequency_cm-1": 72, "speed_km_per_s": 7.5, "lifetime_ps": 2.4, "percent_of_heat": 2.2}, {"branch": 1, "at": "q = (0, 1/5, 1/7)", "equivalent_wavevectors": 4, "frequency_cm-1": 46, "speed_km_per_s": 3.6, "lifetime_ps": 5.4, "percent_of_heat": 1.9}, {"branch": 2, "at": "q = (1/5, 0, −1/7)", "equivalent_wavevectors": 2, "frequency_cm-1": 37, "speed_km_per_s": 3.9, "lifetime_ps": 7.4, "percent_of_heat": 1.8}], "heat_capacity_weighted_anharmonic_linewidth_percent_of_frequency": 6.6, "cubic_forces_at_classical_thermal_displacements_percent_of_harmonic": 21, "four_phonon_percent_of_heat_carrying_phonons_scattering": 25, "tunnelling_percent_of_conductivity": 36}, "structure": {"cell": {"a": 7.598, "b": 7.594, "c": 7.279, "beta": 121.05}, "sites": [["Fe", "4a", 0, 0, 0], ["Fe", "4c", 0.25, 0.25, 0], ["P", "4e", 0, 0.3753, 0.25], ["O", "4e", 0, 0.8872, 0.25], ["O", "8f", 0.0379, 0.2571, 0.1031], ["O", "8f", 0.1878, 0.4951, 0.3738]], "relaxed_in": "r²SCAN+U (U = 2.5 eV on Fe)", "starting_structure": "a measured one from the Crystallography Open Database"}, "ground_state": {"method": "r²SCAN+U", "program": "dft", "energy_above_hull_meV_per_atom": 2, "magnetic_order": "antiferromagnetic"}, "notes_on_the_results": {"notes": ["The direction of the lowest principal value lies 6° from the normal to a and b.", "The conductivity would be 47% higher without four-phonon scattering, and unchanged in the relaxation-time approximation.", "Our own correction for the longest sound waves, which phono3py's mesh samples poorly, gives 9% of the conductivity.", "Tunnelling isn't calculated again for the mean values without four-phonon scattering, with one isotope of each element and in grains, but is held at 0.88 W/(m K).", "By the fitted force constants, the lowest optical mode at Γ is 100 cm⁻¹, with 63% of its kinetic energy on O (31% on O3 and 30% on O2) and 35% on Fe (28% on Fe1); and the lowest mode of the waves that double the cell, at q = (0, 0, 1/2), is 76 cm⁻¹, with 50% of its kinetic energy on O (25% on O2 and 24% on O3), 37% on Fe (19% on Fe1 and 18% on Fe2) and 13% on P.", "At 600 K its phonons are strongly damped. Heat then also shifts their frequencies, which is left out, and can change the value by a third or more.", "A separate calculation of its harmonic spectrum, by frozen waves, found no imaginary mode at its own wavevectors."]}, "run_times": {"this_property": ["Drawing of randomly displaced supercells: 2 s on 4 vCPUs (AMD EPYC).", "r²SCAN+U single point, 90 runs (spin-polarised): from 82 s (48 atoms, 45 k-points) to 7.0 min (64 atoms, 36 k-points) on 16 vCPUs, summing to 4.3 h.", "PBEsol+U single point, 3 runs (16 atoms, spin-polarised): from 10 s (32 k-points, light settings) to 13 s (60 k-points) on 4 vCPUs (AMD EPYC), summing to 35 s.", "PBEsol+U single point (16 atoms, 256 k-points, spin-polarised): 25 s on 16 vCPUs (AMD EPYC).", "PBEsol+U relaxation, 2 runs (16 atoms, spin-polarised): 20 s (200 k-points, 2 steps) and 23 s (128 k-points, 8 steps) on 16 vCPUs (AMD EPYC).", "PBEsol+U search for the lowest filling of the orbitals (16 atoms, 18 k-points, spin-polarised, light settings): 12 s on 4 vCPUs (AMD EPYC).", "PBEsol+U single point with band energies, 4 runs (16 atoms, 200 k-points, spin-polarised): from 14 s (bands at 15 k-points) to 61 s (bands at 307 k-points) on 16 vCPUs (AMD EPYC), summing to 1.9 min.", "PBEsol+U DFPT permittivity and Born charges with their ground state (16 atoms, 200 k-points, 1,120-point k-mesh for the field's response in a reduced basis, spin-polarised): 6.8 min on 32 vCPUs (Intel Xeon).", "phono3py and FourPhonon, phonon Boltzmann transport with three-phonon scattering and randomly sampled four-phonon processes, after a fit of force constants to given forces (16 atoms, 350 three-phonon q-points): 5.6 min on 16 vCPUs (Intel Xeon).", "Together these used 75 vCPU-hours."]}}